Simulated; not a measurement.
{"formula": "Ba4Sb6O19", "space_group": "I23", "property": "point defect", "of": {"defect": "O vacancy", "site": ["O", "2a", 0, 0, 0]}, "method": {"name": "r²SCAN supercell at one k-point, searched from several starting structures in PBEsol, corrected for its size, and set against HSE06's band edges", "program": "VASP 6.6.1, with our DFT code for the band edges and the permittivity, and pydefect 0.10.1 for the correction", "known_error": "Seven anion vacancies' levels were 0.6 eV from measured ones on average; formation energies were 0.5 eV off for Schottky and Frenkel pairs, nearly all in halides, and a like calculation of neutral oxygen vacancies was 0.8 eV off."}, "notes": ["The remaining notes are on the crystal's structure and ground state.", "The gap in r²SCAN is typically 20 to 30% too narrow, by our tests."], "caution": "Some of these results are doubtful; see the notes after them.", "structure": {"cell": {"a": 9.558}, "sites": [["Ba", "8c", 0.1518, 0.1518, 0.1518], ["Sb", "12e", 0.1596, 0.5, 0], ["O", "2a", 0, 0, 0], ["O", "12d", 0.363, 0, 0], ["O", "24f", 0.0179, 0.2907, 0.6575]], "relaxed_in": "r²SCAN", "starting_structure": "a calculated one from the Alexandria database"}, "values": {"host_band_gap_eV": 2.78, "stable_charges": [2, 1], "further_charges_may_be_stable": true, "transition_levels": [{"charges": "+2/+1", "above_valence_band_eV": null, "below_conduction_band_eV": null}], "formation_energy_with_fermi_level_at_valence_band_top_eV": {"+2": -3.15, "+1": null}, "formation_energy_with_fermi_level_in_mid_gap_eV": -0.37, "growth_for_these_energies": {"favours_the_defect": "most", "chemical_potentials_from_elements_at_0_K_eV": {"O": -2.22}, "in_equilibrium_with": ["solid BaSb₂O₆ from the Materials Project", "solid Ba₂Sb₂O₅ from the Materials Project"]}, "opposite_growth": {"chemical_potentials_from_elements_at_0_K_eV": {"O": -1.1}, "in_equilibrium_with": ["O₂ gas at 1000 K and 1 bar"], "adds_to_formation_energy_eV": 1.12}, "unpaired_electrons": {"+2": 0, "+1": 1}}, "ground_state": {"method": "r²SCAN", "program": "our DFT code", "energy_above_hull_meV_per_atom": 0, "magnetic_order": "none"}, "notes_on_the_results": {"notes": ["Charges from +2 to 0 were calculated, in a supercell of 58 atoms whose images lie 9.6 Å apart. There, at one k-point, VASP relaxed seven defect structures with PBEsol, and then, with r²SCAN, the best at each charge that the defect held. A relaxation stops, often at its first step in the second functional, once it is predicted to gain under 4 meV more in the first or 8 meV in the second, and that gain is counted. One that runs out of steps may have up to 50 meV left. The size correction (after Kumagai and Oba) uses a static permittivity of 10.2. Of three sites it is on the one that is lowest at a charge of +2, by 2.48 and 2.86 eV in PBEsol. Its other charges were started only there, and on another site its levels may differ.", "Aligned by the mean electrostatic potential, HSE06's valence-band top lies 0.72 eV below r²SCAN's, and its conduction-band bottom 0.32 eV above r²SCAN's, whose gap is 1.74 eV with the supercell's settings. These values leave out spin–orbit coupling, which narrows the ground state's gap by 0.02 eV. Unless it is said below, a deep level stays put while those edges move, so its depth changes by that edge's shift.", "It isn't known whether the defect can turn negative.", "At a charge of +2, its 4 nearest Ba (at first 2.51 Å away) move about 0.4 Å outwards. At a charge of +1 the defect has the localised electron. 26% of its orbital is on one Sb, with 23% in all on two O nearby. The Sb's 6 bonds to O, of 1.97 to 2.01 Å, lengthen by between 0.06 and 0.16 Å.", "The following capture's numbers are only for information, and aren't settled, since the energy of one of its two charges isn't. At a charge of +1 the defect can capture a hole from the valence-band top, which frees 2.57 eV. The atoms then move, by 1.8 amu^½ Å in mass-weighted distance, and give 1.18 eV to phonons, so the emission peaks at 1.40 eV. Of that relaxation, 0.36 eV is the correction for the cell's size, mostly for the ions' polarisation beyond it. The motion and its forces are only those within the cell. By the forces that set off that motion, the phonons' mean energy is 65 meV, and so the Huang–Rhys factor is 18. That makes the band 0.65 eV wide at half its height in the cold, and 0.71 eV at 300 K. The two states' parabolas cross 0.41 eV up, which is the classical barrier to capture without light. Any error in HSE06's gap passes into these energies.", "At a charge of +1 the electron is loosely trapped. In our tests such ones came out up to 1.1 eV deeper than in HSE06, so that charge's energy and levels aren't settled. Whether a charge more negative than +1 is stable isn't known, since that turns on an energy that this method can't give.", "These numbers aren't settled, and are only for information. With the Fermi level at the valence-band top, the formation energy came out at −0.58 eV at a charge of +1 and 2.15 eV or less at 0. A bound isn't a run's energy, but that of the next charge with a weakly bound carrier added. A localised carrier's energy is from an orbital of the distorted cell without it, and moves with its band edge from r²SCAN to HSE06. Counted from the valence-band top, the runs put the level (+2/+1) at 2.57 eV.", "O₂ is taken as no richer than at 1000 K and 1 bar, and all else is at 0 K. With the Fermi level less than 1.58 eV above the valence-band top its energy is below zero, so it would form until it had pushed the Fermi level back.", "HSE06 often makes so wide a gap too narrow, by a few tenths of an eV or, in the widest, by over 2 eV, so levels may lie further from one edge or both than is given, and one just inside the true gap may be missed. The edges' error also passes into the formation energies of charged states, and of those with a shallow or localised carrier."]}, "run_times": {"this_property": ["Our DFT code, HSE06 single point (29 atoms, 3×3×3 k-mesh): 60 s on 16 vCPUs (Intel Xeon).", "Our DFT code, r²SCAN single point with band energies (29 atoms, 4×4×4 k-mesh, bands at 4 k-points): 27 s on 4 vCPUs (Intel Xeon).", "Our DFT code, r²SCAN DFPT Γ-point phonons, permittivity and Born charges with their ground state (29 atoms, 32 k-points, 32-point k-mesh for the field's response in a reduced basis): 14 min on 16 vCPUs (Intel Xeon).", "pydefect, finite-size charge corrections, 10 runs: 2 to 6 s each on 4 vCPUs (AMD EPYC), summing to 39 s.", "Its runs, timed or not, include those on the perfect crystal, and any on an element, but not those behind its hull of competing phases."]}}